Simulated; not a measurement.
{"formula": "K2P2S6", "space_group": "Immm", "property": "effective masses", "method": {"name": "r²SCAN+rVV10 without spin–orbit coupling or phonons, as the bare bands' conductivity masses, averaged over each edge's carriers at 300 K", "program": "The DFT code and BoltzTraP2 26.3.1", "known_error": "In our tests against HSE06 with spin–orbit coupling, r²SCAN's mean masses were 8% off for the electrons of 12 semiconductors and 13% off for the holes of nine, which were mostly too light."}, "notes": ["A carrier's mass is the harmonic mean over directions.", "The distance to the next band is the least at one k-point, among the states within 0.1 eV of the edge.", "Coordinates of k are in the reciprocal axes of the conventional cell.", "The remaining notes are on the crystal's structure and ground state.", "The gap in r²SCAN+rVV10 is typically 20 to 30% too narrow, by our tests."], "values": {"electron_mass_mₑ": 0.76, "electron_masses_by_direction_mₑ": {"along c": 0.53, "along a": 0.61, "along b": 2.3}, "electron_density_of_states_mass_mₑ": 1.7, "effective_density_of_conduction_states_at_300_K_per_cm3": 5.7e+19, "conduction_bottom_at": "zone-boundary point k = (0, 0.5, 0.5)", "distance_to_the_next_conduction_band_eV": 0.72, "hole_mass_mₑ": 1.0, "hole_masses_by_direction_mₑ": {"along a": 0.52, "along c": 1.1, "along b": 11}, "hole_density_of_states_mass_mₑ": 3.2, "effective_density_of_valence_states_at_300_K_per_cm3": 1.4e+20, "valence_top_at": "near k = (0, 0, 0.33)", "distance_to_the_next_valence_band_eV": 0.14}, "structure": {"cell": {"a": 6.828, "b": 8.119, "c": 9.081}, "sites": [["K", "4g", 0, 0.2581, 0], ["P", "4i", 0, 0, 0.3383], ["S", "4h", 0, 0.1926, 0.5], ["S", "8m", 0.2478, 0, 0.2266]], "relaxed_in": "r²SCAN+rVV10", "starting_structure": "a calculated one from the Open Quantum Materials Database"}, "ground_state": {"method": "r²SCAN+rVV10", "program": "dft", "energy_above_hull_meV_per_atom": 0, "magnetic_order": "none"}, "notes_on_the_results": {"notes": ["The remaining notes are on the crystal's structure and ground state.", "The crystal's relaxation began in space group C2/m with 10 atoms in the primitive cell, and ended within 0.03 Å of the higher symmetry of space group Immm."]}, "run_times": {"this_property": ["r²SCAN+rVV10 single point with band energies, 5 runs (10 atoms, 45 k-points): from 8 s (bands at 68 k-points) to 12 s (bands at 268 k-points) on 16 vCPUs (Intel Xeon), summing to 52 s.", "BoltzTraP2, band interpolation and Boltzmann transport (10 atoms, 5 bands, 575 irreducible k-points): 8 s on 4 vCPUs (AMD EPYC).", "Together these used 14 vCPU-minutes."]}}